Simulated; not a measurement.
{"formula": "Cu6AuSi2", "space_group": "C2/m", "property": "electric field gradients and quadrupole couplings", "method": {"name": "r²SCAN", "program": "dft", "known_error": "These runs use's own PAW data, which differ from the ground state's."}, "notes": ["The gradients are for atoms at rest. Vzz is the tensor's principal value of largest size. A coupling is the size of eQVzz/h, for the isotope's tabulated quadrupole moment Q (Stone, IAEA, INDC(NDS)-0833, 2021). A site's number counts its element's sites in the structure's order.", "Spin–orbit coupling is left out, which can move the gradients at and beside Au. In our tests it moved some heavy elements' by next to nothing, and Bi's in Bi₂Se₃ by over half."], "caution": "Some of these results are doubtful; see the notes after them.", "structure": {"cell": {"a": 8.363, "b": 3.968, "c": 7.174, "beta": 100.73}, "sites": [["Cu", "4i", 0.1467, 0, 0.5706], ["Cu", "4i", 0.2939, 0, 0.9207], ["Cu", "4i", 0.4611, 0, 0.6619], ["Au", "2a", 0, 0, 0], ["Si", "4i", 0.2391, 0, 0.2717]], "relaxed_in": "r²SCAN", "starting_structure": "a calculated one from the Alexandria database"}, "values": {"sites": {"Cu1": {"Vzz_1e21_V_per_m2": -1.94, "asymmetry": 0.3, "isotope": "63Cu", "quadrupole_coupling_size_MHz": 10.3, "highest_NQR_line_MHz": 5.23}, "Cu2": {"Vzz_1e21_V_per_m2": 1.92, "asymmetry": 0.32, "isotope": "63Cu", "quadrupole_coupling_size_MHz": 10.2, "highest_NQR_line_MHz": 5.18}, "Cu3": {"Vzz_1e21_V_per_m2": -1.47, "asymmetry": 0.29, "isotope": "63Cu", "quadrupole_coupling_size_MHz": 7.79, "highest_NQR_line_MHz": 3.95}, "Au": {"Vzz_1e21_V_per_m2": -25.4, "asymmetry": 0.66, "Vzz_axis": "at 29° to its shortest bond (to Si)", "isotope": "197Au", "quadrupole_coupling_size_MHz": 336, "highest_NQR_line_MHz": 179}, "Si": {"Vzz_1e21_V_per_m2": -1.23, "asymmetry": 0.75}}}, "ground_state": {"method": "r²SCAN", "program": "dft", "energy_above_hull_meV_per_atom": 72, "magnetic_order": "none"}, "notes_on_the_results": {"notes": ["By Löwdin's projections in the DFT code, Au's d orbitals hold 9.69 electrons, and dxy + dx²−y² − (dxz + dyz)/2 − dz² is +0.10, with z along the axis of Vzz. These counts move charge from anions to cations, so they compare only between sites with like neighbours, and to about 0.03 electron. A positive imbalance makes Vzz more positive, but uneven p orbitals, which aren't counted, often outweigh it.", "The gradient at Au is less sure than the known error says. Those of linear gold(I) were 11 to 38% too small, and those of square-planar gold(III) up to 1.9 mm/s off, most of all where the measured one is near zero.", "At Cu1, Cu2, Cu3 and Si, a coarser mesh of k-points may change the gradient by up to a quarter, or by 0.04 × 10²¹ V/m² where it is small."]}, "run_times": {"this_property": ["r²SCAN single point with electric field gradients (9 atoms, 3,456 k-points): 93 s on 16 vCPUs (Intel Xeon).", "r²SCAN single point with electric field gradients on a coarser k-mesh as a check (9 atoms, 1,600 k-points): 36 s on 4 vCPUs (AMD EPYC).", "r²SCAN single point (9 atoms, 784 k-points): 19 s on 16 vCPUs (AMD EPYC).", "Together these used 32 vCPU-minutes."]}}